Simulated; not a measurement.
{"formula": "Mg3HfZr3", "space_group": "P6_3/m", "property": "relaxed structure and formation energy", "method": {"name": "r²SCAN", "program": "dft", "known_error": "On alloys and other crystals with few anions or none in our tests, it missed measured formation enthalpies by 0.05 eV per atom and volumes by 1.5% on average. Its competing phases and elements may have used any of our builds. Put on one zero, their energies agreed within 0.13 meV per atom in nine of ten, but about one magnetic run in fifty ended in another state."}, "notes": ["A learned potential took the relaxation's first steps, and DFT finished it. No distortion of lower symmetry was looked for, except any that an order of spins or orbitals brings, so the crystal may be unstable against one.", "The values with spin–orbit coupling rest on a further run, with no atom moved. All the others leave it out.", "The hull is built from a list of measured and predicted phases of these elements, in the same method. Most of those were relaxed by a learned potential and then loosely by DFT, which in a few left the potential's cell as it was.", "In our tests the cohesive energies of 22 transition metals missed by 0.4 eV per atom on average, and a compound carries its elements' errors in proportion.", "The states at the Fermi level are averaged over about 0.1 eV.", "The formation energy is relative to hcp Mg, hcp Hf and ω-Zr (lower in r²SCAN than its usual form).", "Our list of phases has no other structure of this formula, so none was compared."], "structure": {"cell": {"a": 8.53, "c": 4.991}, "sites": [["Mg", "6h", 0.0487, 0.2375, 0.25], ["Hf", "2c", "1/3", "2/3", 0.25], ["Zr", "6h", 0.4741, 0.3743, 0.25]], "relaxed_in": "r²SCAN", "before_relaxation": {"source": "a calculated one from the Alexandria database", "space_group": "P6_3/m", "cell": {"a": 8.53, "c": 5.007}, "sites": [["Mg", "6h", 0.0482, 0.2384, 0.25], ["Hf", "2c", "1/3", "2/3", 0.25], ["Zr", "6h", 0.475, 0.3756, 0.25]]}}, "values": {"formation_energy_eV_per_atom": 0.031, "energy_above_hull_meV_per_atom": 54, "cohesive_energy_eV_per_atom": 4.05, "band_gap_eV": 0.0, "states_at_fermi_level_per_eV_per_atom": 0.75, "unenhanced_sommerfeld_coefficient_mJ_per_K2_per_mol_of_atoms": 1.77, "density_g_per_cm3": 5.54, "volume_Å3_per_atom": 22.46, "magnetic_order": "none", "formation_energy_with_spin_orbit_eV_per_atom": 0.029, "band_gap_with_spin_orbit_eV": 0.0, "states_at_fermi_level_with_spin_orbit_per_eV_per_atom": 0.76, "dimensions_of_bonding": 3, "is_polar": false, "nearest_neighbours_Å": {"Hf–Zr": 3.1, "Mg–Zr": 3.1}, "neighbours": {"Mg": "5 Zr at 3.10 to 3.28 Å, 6 Mg (4 at 3.11 and 2 at 3.21 Å) and 1 Hf at 3.23 Å [anticuboctahedron]", "Hf": "9 Zr (6 at 3.10 and 3 at 3.26 Å) and 3 Mg at 3.23 Å [anticuboctahedron]", "Zr": "5 Mg at 3.10 to 3.28 Å, 3 Hf (2 at 3.10 and 1 at 3.26 Å) and 4 Zr (2 at 3.17 and 2 at 3.19 Å) [anticuboctahedron]"}, "lowest_mixture_of_other_formulas": [{"formula": "Mg2HfZr2", "space_group": "I4/mmm", "share_of_atoms": 0.714, "formation_energy_eV_per_atom": -0.023, "structure_is_from": "Alexandria"}, {"formula": "MgZr", "space_group": "P4/nmm", "share_of_atoms": 0.286, "formation_energy_eV_per_atom": -0.023, "structure_is_from": "OQMD"}], "energy_above_that_mixture_meV_per_atom": 54}, "notes_on_the_results": {"notes": ["No lower state came from starting with parallel or opposed spins."]}, "run_times": {"relaxation_and_ground_state": ["The learned potential PET-MAD, first guess at the structure, which DFT may not use (14 atoms): 11 s on 4 vCPUs (AMD EPYC).", "r²SCAN single point, 7 runs (14 atoms): from 14 s (112 k-points, light settings) to 38 s (112 k-points, spin-polarised, light settings) on 4 vCPUs (Intel Xeon), summing to 3.0 min.", "r²SCAN single point, 3 runs: from 13 s (28 atoms, 4×4×4 k-mesh, spin-polarised, light settings) to 58 s (28 atoms, 56 k-points, spin-polarised, light settings) on 16 vCPUs, summing to 90 s.", "r²SCAN relaxation (14 atoms, 200 k-points, 5 steps): 8 s on 16 vCPUs (AMD EPYC).", "r²SCAN single point with band energies (14 atoms, 200 k-points, bands at 108 k-points): 38 s on 16 vCPUs (Intel Xeon).", "r²SCAN single point with density of states (14 atoms, 96 k-points, 768-point k-mesh for the density of states): 8 s on 16 vCPUs (AMD EPYC).", "r²SCAN+SOC single point with density of states (14 atoms, 96 k-points, 768-point k-mesh for the density of states): 21 s on 16 vCPUs (AMD EPYC).", "Together these used 57 vCPU-minutes."]}}